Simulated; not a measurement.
{"step": "HCOOH* → HCOO* + H*", "covered_by": "O*, 15 in the cell, or 13.5 a nm²", "face": "Mo(321)", "about": "Part of a network of reactions for the thermal atomic layer deposition of Mo on itself. The slab was cut from the crystal at rev-vdW-DF2's lattice (a = 3.149 Å), and is 8.2 Å thick, with its lowest 45% of atoms held. It has narrow (110) terraces, between close-packed steps. In rev-vdW-DF2's tests of this slab with Cl, CO and an adatom, a finer k-mesh than the energies' moved an energy of adsorption by up to 0.02 eV (0.9%), a wider cell (where the site was the same) by 0.010 eV (0.5%), and more held layers by 0.007 eV (0.4%), where the percentages are of those energies' mean size.", "method": "Plane-wave PAW DFT in our DFT code. rev-vdW-DF2 made the structures and vibrations, from starts that learned potentials proposed, and r²SCAN+rVV10, optB88-vdW and RPBE are single points on those structures. optB88-vdW is close kin to rev-vdW-DF2, so their agreement shows little. RPBE has no dispersion, so it binds large fragments too weakly, to the slab and to each other. A star marks what is adsorbed. Energies are electronic, with no zero-point energy unless they say so. PET-MAD ran with D3 dispersion. The slab is Mo66, with its lowest 30 atoms held, in a cell of 1.11 nm² by 25 Å, with a dipole correction. Its k-mesh is 2×2 shifted for structures and 3×3 for energies, which are extrapolated from a Gaussian smearing of 0.2 eV. Each energy had a search for lower electronic states. rev-vdW-DF2's also tested for a magnet, and the other methods have spin only where it found one. In a bond or a structure the slab's atoms are marked (s) and the layer's (l), and z is from the slab's highest atom under the layer alone. Atoms count as bonded within 1.22 times the sum of their covalent radii plus 0.1 Å, and hollows of different stacking aren't told apart. Wavenumbers are with the slab held still, so by the reduced mass the stretch of a bond to one of its atoms is too low, by up to about half where that atom is much the lighter. The layer is held still too, so the stretch of a heavy atom's bond to one of its light atoms can be several times too low. The layer's copies are spectators, and whatever the equation names is added to them. Every structure has that same count, which stay whole on the slab but are arranged anew, and its energy is taken against the layer alone, as its own search arranged it, which needn't be the lowest way. What is added can squeeze the spectators into the rest of a small cell, which can cost more than on a wide face at this coverage. Only a metal atom that is added, bare or in a complex, may bond to spectators, and not if one of its ligands is their like. Any other bond to one counts as another species, and so as another step. Whether such a layer would form, or last at a process's temperature, isn't tested here. Each reactant and product is at its lowest found, in a cell of its own with the whole layer.", "the_layer_alone_in_rev-vdW-DF2": {"copies_by_their_bonds": {"O to 3 Mo": 7, "O to 4 Mo": 5, "O to 2 Mo": 3}}, "search": "The learned potential PET-MAD began 18 scans and 40 guesses with the bonds half made, tried tops in 96 further arrangements of the spectators, and refined the lowest. DFT tried 2 of its lowest paths, and a lower one may exist. Moves between sites, of the spectators too, are taken to be faster than the step.", "known_errors": ["Against 15 barriers of small molecules on Ru, Rh, Ir and NiAl, derived from measurements (three are those of functionals that match molecular beams, one of them RPBE), the mean absolute error was 0.41 eV (46% of the mean size) in rev-vdW-DF2, 0.50 (55%) in r²SCAN+rVV10, 0.35 (39%) in optB88-vdW and 0.16 (18%) in RPBE. On average rev-vdW-DF2 put the 7 from the gas 0.56 eV (77%) too low, the 5 splittings on the surface 0.29 eV (31%) too low and the 3 recombinations 0.28 eV (22%) too high. In rev-vdW-DF2, 29 differences between them of over 0.2 eV (0.87 on average) were 58% off, and 86% had the right sign. So rev-vdW-DF2 missed our pass mark (0.2 eV and 25%, with differences under 50% off and 85% right in sign). RPBE met it. Trends between faces are barely tested. No measured case had a halogen, a precursor or a large ligand, or was on Mo or a silicide.", "That check is of clean faces. Among spectators only two values were checked, water's binding among O on Ru and CO's barrier to burning among O on Rh (with 0.44 of a layer, against the measured 0.5), and the mean absolute error was 0.18 eV (20% of the mean size) in rev-vdW-DF2, 0.33 (37%) in r²SCAN+rVV10, 0.18 (21%) in optB88-vdW and 0.27 (30%) in RPBE. These are too few for a pass.", "A lower arrangement may exist. A fragment that is no step's reactant has seldom had such a start.", "Of 161 random states and tops on covered faces, a search twice as long from another seed found one lower by over 0.1 eV for 29 (18%), by 1.12 eV at most, and only a higher one for 25. It found one for 1 of the 2 that had none.", "In 14 random cases with no spin in the narrower cells, VASP's r²SCAN+rVV10 gave the saddles' heights over their two ends within 0.008 eV of this program's on average (1.0% of their mean size), and 0.04 eV at worst."], "outcome": "The top is a saddle that was converged on DFT's forces, with a negative curvature along its mode. DFT relaxations from its two sides gave the structures before and after it. Those could stop at 0.05 eV/Å, so either may be a shelf and no true minimum.", "top_above_the_reactants_eV": {"covered": {"r²SCAN+rVV10": 0.6, "optB88-vdW": 0.58, "RPBE": 0.46}, "clean": {"rev-vdW-DF2": 0.6, "r²SCAN+rVV10": 0.63, "optB88-vdW": 0.69, "RPBE": 1.07}}, "in_rev-vdW-DF2": {"apart": {"HCOOH*": "O to 2 Mo", "H*": "H to 2 Mo", "HCOO*": "O to 2 Mo; C to 1 Mo; O to 1 Mo"}, "along_the_path": {"before": {"eV_against_the_top_on_the_structures_mesh": -0.47, "parting_O4–H5_Å": 1.03, "bonded": "O to 2 Mo"}, "top": {"eV_against_the_top_on_the_structures_mesh": 0.0, "parting_O4–H5_Å": 1.29, "bonded": "O to 2 Mo; H to 1 Mo"}, "after": {"eV_against_the_top_on_the_structures_mesh": -0.81, "parting_O4–H5_Å": 2.75, "bonded": "O to 2 Mo; H to 2 Mo"}}, "at_the_top": {"bonds_to_the_slab_Å": {"O1–Mo(s)": [2.17, 2.24], "H5–Mo(s)": [2.07]}, "own_bonds_Å": {"O1–C2": 1.28, "C2–H3": 1.1, "C2–O4": 1.26}, "bader_charge_e": -0.3, "bader_charges_e": {"O1": -1.17, "C2": 1.58, "H3": 0.13, "O4": -1.02, "H5": 0.18}, "work_function_eV": {"the_layer_alone": 6.05, "with_it": 5.61}, "wavenumbers_cm-1": "1212i 38 125 191 262 294 326 765 876 985 1203 1287 1321 1556 3025", "to_the_nearest_spectators_Å": ["O1–O(l) 2.76", "O1–O(l) 2.80", "O1–O(l) 2.81"], "structure_Å": "O1 0.00 0.00 1.39; C2 -0.12 0.65 2.49; H3 0.54 0.38 3.33; O4 -0.97 1.56 2.66; H5 -1.62 1.68 1.54; Mo(s) -1.28 0.68 -0.23; Mo(s) 0.81 -1.29 -0.25; O(l) -0.60 -2.51 0.43; O(l) 2.19 0.26 -0.34; O(l) 0.22 2.17 -0.37"}}, "doubts": ["The barrier to getting through the layer from the gas has no estimate here, and may be what limits this step."], "run_times": ["a search for a fragment's layers with the learned potential PET-MAD (92 atoms): 1,956 s on 16 vCPUs (AMD EPYC).", "anneals by molecular dynamics, and relaxations with a learned potential, and not DFT (81 atoms): 141 s on one shared H100.", "relaxations with a learned potential, and not DFT (81 atoms): 2 s on one shared H100.", "rev-vdW-DF2 relaxation of a slab in our DFT code, 5 runs (81 atoms): 82 to 191 s each on 16 vCPUs (AMD EPYC, Intel Xeon).", "rev-vdW-DF2 single point on a slab in our DFT code, with a search for lower electronic states, 3 runs (81 to 86 atoms): 31 to 520 s each on 16 vCPUs (AMD EPYC).", "a search for a fragment's poses with the learned potential PET-MAD (71 atoms): 361 s on 16 vCPUs (Intel Xeon).", "a search for a step's saddles with the learned potential PET-MAD, 2 runs (71 to 86 atoms): 892 to 1,573 s each on 16 vCPUs (Intel Xeon).", "a search for a fragment's poses among spectators with the learned potential PET-MAD (86 atoms): 411 s on 16 vCPUs (AMD EPYC).", "rev-vdW-DF2 search for a saddle and its ends in our DFT code, with the learned potential PET-MAD choosing the steps (86 atoms): 1,667 s on 16 vCPUs (Intel Xeon).", "r²SCAN+rVV10 single point on a slab in our DFT code, with a search for lower electronic states, 2 runs (81 to 86 atoms): 199 to 461 s each on 16 vCPUs (AMD EPYC, Intel Xeon).", "optB88-vdW single point on a slab in our DFT code, with a search for lower electronic states, 2 runs (81 to 86 atoms): 76 to 139 s each on 16 vCPUs (AMD EPYC, Intel Xeon).", "RPBE single point on a slab in our DFT code, with a search for lower electronic states, 2 runs (81 to 86 atoms): 53 to 69 s each on 16 vCPUs (AMD EPYC, Intel Xeon).", "rev-vdW-DF2 force constants of an adsorbate by finite differences in our DFT code (86 atoms): 652 s on 16 vCPUs (AMD EPYC)."]}